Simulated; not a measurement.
{"formula": "Mg2Nb2O7", "space_group": "P-1", "property": "refractive index and optical absorption", "method": {"name": "r²SCAN by independent particles, moved to HSE06's gap, without excitons, local fields, phonons or spin–orbit coupling", "program": "dft", "known_error": "In our tests on 54 crystals with direct gaps over 1.2 eV, it missed the refractive index measured below the gap by 3% on average, while Abbe numbers were about a quarter too high, and absorption near the edge was often only half the measured."}, "notes": ["The onsets share the error of HSE06's gap. In our tests on 35 oxides of early transition metals to which it gave over 4 eV, HSE06's gap was always wider than the measured one, mostly an edge of absorption, by 1.0 eV on average.", "Coordinates of k are in the reciprocal axes of the conventional cell.", "The remaining notes are on the crystal's structure and ground state.", "In a wide-gap oxide of Ti, V, Nb, Ta, Mo or W, the gap in r²SCAN is typically 0 to 15% below the measured edge of absorption, by our tests."], "caution": "The crystal's structure or ground state is in some doubt; see the notes after the results.", "values": {"refractive_index_at_long_wavelengths": 1.95, "electronic_permittivity": 3.8, "refractive_index_at_589_nm": 1.99, "refractive_index_at_589_nm_by_polarisation": {"at 53° from c": 1.96, "at 13° from a": 1.97, "at 36° from b": 2.03}, "birefringence_at_long_wavelengths": 0.069, "birefringence_at_589_nm": 0.072, "abbe_number": 33, "onset_of_direct_absorption_at_1_per_μm_eV": 5.15, "onset_above_band_gap_eV": 0.15, "onset_of_direct_absorption_at_10_per_μm_eV": 5.49, "direct_absorption_at_589_nm_per_μm": 0, "efficiency_of_an_ideal_solar_cell_0.5_μm_thick_by_direct_absorption_percent": 0.0}, "structure": {"cell": {"a": 5.276, "b": 5.391, "c": 10.373, "alpha": 103.7, "beta": 95.19, "gamma": 100.25}, "sites": [["Mg", "2i", 0.0057, 0.2912, 0.0861], ["Mg", "2i", 0.0092, 0.2887, 0.5722], ["Nb", "2i", 0.3737, 0.3167, 0.8563], ["Nb", "2i", 0.4283, 0.2435, 0.3625], ["O", "2i", 0.1462, 0.4675, 0.7615], ["O", "2i", 0.1606, 0.0787, 0.9183], ["O", "2i", 0.1466, 0.0655, 0.4165], ["O", "2i", 0.2765, 0.5653, 0.5042], ["O", "2i", 0.291, 0.5966, 0.0227], ["O", "2i", 0.3356, 0.3664, 0.2194], ["O", "2i", 0.4418, 0.0598, 0.7056]], "relaxed_in": "r²SCAN", "starting_structure": "a guess, made by putting other elements into another crystal's structure, and relaxing or resizing it with learned potentials"}, "ground_state": {"method": "r²SCAN", "program": "dft", "energy_above_hull_meV_per_atom": 45, "magnetic_order": "none"}, "notes_on_the_results": {"notes": ["Every transition is moved up by 1.08 eV, which makes the least direct gap 5.02 eV, as in HSE06. That is also its band gap, to within 0.02 eV.", "The transition across r²SCAN's least direct gap, at the zone-boundary point k = (0, 0.5, 0), is weak: its Kane energy 2|p|²/m is 0.01 eV, as a mean over polarisations. The first transition at that point whose mean Kane energy is 1 eV or more lies 1.22 eV higher.", "Some polarisation reaches 1 per μm at 5.09 eV, and at 5.29 eV all of them do, a spread of 0.20 eV. The first polarisation lies at 37° from b and the last at 33° from c, 65° apart.", "Up to 12 eV, the mean ε₂, smoothed, has peaks of 5.1 at 7.2 eV and 5.4 at 9.8 eV.", "The remaining notes are on the crystal's structure and ground state.", "The crystal's relaxation moved far from the starting structure."]}, "run_times": {"this_property": ["HSE06 single point with band energies (22 atoms, 24 k-points, bands at 5 k-points): 26 s on 16 vCPUs (AMD EPYC).", "r²SCAN single point with independent-particle optics, 2 runs (22 atoms, 72 k-points): 14 s (1 k-point for the optics, 57 empty bands) and 2.8 min (83 empty bands) on 16 vCPUs (AMD EPYC).", "Together these used 56 vCPU-minutes."]}}